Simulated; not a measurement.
{"formula": "Pd8SbP2", "space_group": "C2/m", "property": "Bader charges", "method": {"name": "r²SCAN, with Bader's analysis of the density", "program": "our DFT code", "known_error": "In our tests on over 100 crystals, our DFT code's and VASP's mean charges of an element differed by 0.01 e in the median, and by about 0.3 e at most, in perchlorates, where our DFT code's match a calculation with all the electrons."}, "notes": ["Sites are numbered by element in the order of the structure's list, and are given only where an element's atoms differ by 0.05 e or more.", "A Bader charge is not an oxidation state: in a salt it's usually smaller, and in an alloy it also counts how the atoms share the space.", "Our own script averages the atoms' charges, and gives any maximum of the density on a bond between two like atoms of a non-metal or metalloid to those atoms.", "Electrons between the atoms, as in an electride, count as an atom's unless the density has a maximum there.", "The values leave out spin–orbit coupling."], "structure": {"cell": {"a": 14.658, "b": 4.014, "c": 6.238, "beta": 113.79}, "sites": [["Pd", "4i", 0.0948, 0, 0.481], ["Pd", "4i", 0.1818, 0, 0.9757], ["Pd", "4i", 0.3091, 0, 0.6834], ["Pd", "4i", 0.4602, 0, 0.2361], ["Sb", "2a", 0, 0, 0], ["P", "4i", 0.3194, 0, 0.3228]], "relaxed_in": "r²SCAN", "starting_structure": "a calculated one from the Alexandria database"}, "values": {"mean_charges_e": {"Pd": -0.09, "Sb": 0.55, "P": 0.08}, "charges_of_unlike_sites_e": {"Pd1": -0.11, "Pd2": -0.1, "Pd3": 0.03, "Pd4": -0.18}, "mean_basin_volumes_Å3": {"Pd": 15.6, "Sb": 18.1, "P": 12.4}}, "ground_state": {"method": "r²SCAN", "program": "our DFT code", "energy_above_hull_meV_per_atom": 26, "magnetic_order": "none"}, "notes_on_the_results": {"notes": ["The remaining notes are on the crystal's structure and ground state.", "Another structure of this formula, one from Alexandria in space group C2/m too but with its atoms arranged differently, lies 20 meV per atom below the crystal."]}, "run_times": {"this_property": ["Our DFT code, r²SCAN single point with Bader charges (11 atoms, 512 k-points): 25 s on 16 vCPUs (Intel Xeon)."]}}